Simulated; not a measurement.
{"formula": "BiTiNbO6", "space_group": "P1", "property": "piezoelectric response", "method": {"name": "r²SCAN, from the Berry phases and stresses of strained cells, the Born charges and the vibrations at Γ, at 0 K", "program": "dft", "known_error": "In our tests of r²SCAN on three crystals like wurtzite, d₃₃ was 2 to 20% from the measured one, and a soft crystal's coefficients, or those whose electrons' and atoms' parts largely cancel, can be much further off."}, "notes": ["The coefficients are the independent ones of one domain, in Voigt's notation, with x along a and y in the plane of a and b. e is for a held strain, and d for a free crystal. Both change sign in the inverted crystal.", "The values leave out spin–orbit coupling.", "The remaining notes are on the crystal's structure and ground state.", "With spin–orbit coupling a gap in r²SCAN is usually too narrow, so it needn't be nearer the real one than the gap without."], "values": {"largest_longitudinal_e_C_per_m2": 1.66, "largest_longitudinal_d_pC_per_N": 11.2, "largest_shear_d_pC_per_N": 12.1, "size_of_hydrostatic_d_pC_per_N": 7.2, "largest_longitudinal_g_mV_m_per_N": 32.9, "largest_thickness_coupling_k2_percent": 4.5, "largest_shear_thickness_coupling_k2_percent": 2.1, "largest_clamped_film_e31f_C_per_m2": 0.65, "largest_harvesting_figure_GPa": 1.5, "e_C_per_m2": {"e11": 0.0, "e12": -0.35, "e13": -0.02, "e14": 0.09, "e15": -0.29, "e16": 0.33, "e21": 0.19, "e22": 1.06, "e23": 0.24, "e24": -0.55, "e25": 0.18, "e26": -0.09, "e31": -0.34, "e32": -0.47, "e33": -0.26, "e34": 0.57, "e35": 0.15, "e36": -0.09}, "d_pC_per_N": {"d11": 0.0, "d12": -1.9, "d13": 0.2, "d14": 0.8, "d15": -3.8, "d16": 4.2, "d21": -2.3, "d22": 7.5, "d23": 0.7, "d24": -8.2, "d25": 0.4, "d26": -0.2, "d31": 0.3, "d32": -3.3, "d33": -0.9, "d34": 8.4, "d35": 3.4, "d36": -1.7}}, "structure": {"cell": {"a": 5.286, "b": 6.944, "c": 7.569, "alpha": 67.96, "beta": 69.97, "gamma": 81.75}, "sites": [["Bi", "1a", 0, 0, 0], ["Bi", "1a", 0.4645, 0.9902, 0.5027], ["Ti", "1a", 0.0103, 0.3565, 0.2367], ["Ti", "1a", 0.5243, 0.3655, 0.7208], ["Nb", "1a", 0.4336, 0.5996, 0.2819], ["Nb", "1a", 0.9295, 0.5887, 0.7968], ["O", "1a", 0.0111, 0.849, 0.7804], ["O", "1a", 0.1565, 0.6586, 0.1667], ["O", "1a", 0.1975, 0.3765, 0.9472], ["O", "1a", 0.2458, 0.5778, 0.5661], ["O", "1a", 0.2853, 0.2934, 0.3489], ["O", "1a", 0.4188, 0.1124, 0.739], ["O", "1a", 0.5664, 0.8641, 0.188], ["O", "1a", 0.6477, 0.6586, 0.6898], ["O", "1a", 0.7082, 0.4281, 0.4384], ["O", "1a", 0.7355, 0.5167, 0.0835], ["O", "1a", 0.7966, 0.2865, 0.8293], ["O", "1a", 0.8782, 0.0978, 0.3176]], "relaxed_in": "r²SCAN", "starting_structure": "a calculated one from the Materials Project"}, "ground_state": {"method": "r²SCAN", "program": "dft", "energy_above_hull_meV_per_atom": 10, "magnetic_order": "none"}, "notes_on_the_results": {"notes": ["Elastic constants, with the atoms free and no field: C₁₁ = 186, C₁₂ = 78.6, C₁₃ = 102, C₂₂ = 171, C₂₃ = 72.2, C₃₃ = 224, C₄₄ = 77.8, C₅₅ = 60.7 and C₆₆ = 72.7 GPa, among others.", "The longitudinal e is largest in size along (x, y, z) = (0.18, −0.84, 0.51), at −1.66 C/m². Of that, 0.00 comes from the electrons with the atoms held, and −1.66 from the atoms' shifts, to which the vibration at 128 cm⁻¹ (48% Bi, 36% O and 11% Nb, by kinetic energy) gives −1.89.", "A plate's most nearly longitudinal thickness vibration has a coupling k² of up to 4.5%, with the plate's normal along (x, y, z) = (0.22, −0.87, 0.44). Along it, the static permittivity with the cell held is 34.5, and the stiffness against stretching is 181 GPa. A shear thickness vibration's k² is up to 2.1%, with the normal along (x, y, z) = (−0.57, 0.79, 0.24). Its motion is along (x, y, z) = (0.08, −0.40, 0.92), with an e of 0.74 C/m² in size and a stiffness at zero field of 86.2 GPa. The static permittivity along that normal is 34.1.", "In a film that its substrate holds in the plane, the transverse coefficient e₃₁,f, which is the charge on its faces for a stretch in the plane, is up to 0.65 C/m² in size, with the film's normal along (x, y, z) = (0.46, −0.13, 0.88). With that normal, e₃₁,f is −0.65 C/m² for a stretch along (x, y, z) = (0.49, 0.86, −0.13), against −0.06 for one across that. Of the −0.65, +0.01 comes from the electrons with the atoms held, and −0.66 from the atoms' shifts, to which the vibration at 128 cm⁻¹ (48% Bi, 36% O and 11% Nb, by kinetic energy) gives −0.53. The harvesting figure e₃₁,f²/ε is up to 1.5 GPa, with the normal along (x, y, z) = (0.62, −0.22, 0.75), where e₃₁,f is 0.63 C/m² in size and the film's relative permittivity is 29.4.", "In size, the largest longitudinal d is 11.2 pC/N, along (x, y, z) = (0.00, −0.86, 0.51). The largest voltage coefficient g of a plate with electrodes on its faces, which is d over the free crystal's permittivity, both along its normal, is 32.9 mV m/N, along (x, y, z) = (0.23, −0.87, 0.44). The largest shear coefficient of any cut is 12.1 pC/N in size, with the field along (x, y, z) = (0.25, −0.40, 0.88), and the shear in a plane that contains the field. The hydrostatic coefficient, which is the polarisation that an equal pressure on all sides gives, is 7.2 pC/N in size.", "The remaining notes are on the crystal's structure and ground state.", "Without spin–orbit coupling, a wide gap in r²SCAN of an oxide of Bi is typically within about 10% of the measured edge of absorption."]}, "run_times": {"this_property": ["r²SCAN DFPT Γ-point phonons, permittivity and Born charges with their ground state (18 atoms, 72 k-points, further k-points of its own for the field's response): 7 s on one H100 GPU.", "r²SCAN single point with Berry-phase polarisation, 13 runs (18 atoms, 80 k-points): 9 to 32 s each on 16 vCPUs, summing to 4.3 min.", "Together these used 69 vCPU-minutes and 7 s of an H100."]}}